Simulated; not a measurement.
{"property": "adsorption energy", "adsorbate": "OsCp2", "adsorbate_name": "bis(cyclopentadienyl)osmium", "adsorbate_formula": "C10H10Os", "surface": "bare Cu(111)", "series": ["Adsorption of the compounds MCp2 on bare Cu(111), changing the central atom M", "Adsorption of OsCp2 on the metals, nitrides and oxides that meet in selective deposition, changing the surface"], "definition": "The energy of the slab with one adsorbate, less those of the relaxed clean slab and the free adsorbate, so that a negative one means binding. It has no zero-point, thermal or spin–orbit term.", "method": "Plane-wave PAW DFT, with a dipole correction and Gaussian smearing of 0.2 eV, extrapolated to none. r²SCAN+rVV10 relaxed the slabs at a cutoff of 570 eV with a shifted 2×2 mesh, and their energies are single points with a shifted 4×4 mesh. rev-vdW-DF2 and vdW-DF2 each relaxed the lowest structure and its references again, with no search of its own (so a looser form may be lower in it) and with the slab scaled to its own lattice, at 510 eV (570 for vdW-DF2). The free adsorbate is in a box, at Γ with 0.01 eV of smearing, relaxed from a conformer that the learned potential OrbMol chose. The DFT code's cutoffs are the middle of a smooth edge, and its single points have its search for lower electronic states. The slab's runs have no spin.", "slab": "The slab was cut from the bulk crystal, with 4 atomic layers. The lowest 2 are held at the bulk's places. Its cell has 64 Cu, and one adsorbate on one side, which is 1.14 per nm².", "search": "The learned potential PET-MAD with D3 and another learned potential proposed poses from 240 starts and 48 further moves. DFT took a few steps in 14 trials, and went on to relax 3. The search was for the whole molecule, and didn't look for its reactions, whose products may lie much lower. A further search with PET-MAD, from 80 more starts, let the molecule's ligands slip on its metal, and DFT's trials include its best whole poses. Starts were put in contact, so a barrier may lie between the gas and a structure here.", "known_errors": "Against 16 measured energies of NH₃ and small organic molecules on Cu, Ag, Au and Pt, r²SCAN+rVV10 failed our check. It missed them by 0.22 eV on average (31% of their mean), always binding too strongly, and changes between like cases by 0.22 eV (42%). The other methods' errors in the energies were 11% in rev-vdW-DF2, 34% in vdW-DF2 and 55% in RPBE (4 cases). None of those adsorbates had Os. Against the RPA on its own structures, on Cu, Ru, Mo and TiN, r²SCAN+rVV10 bound molecules more strongly by 0.42 eV on average (44%, in 38 cases), and atoms and radicals by 0.45 eV (12%, in 17). rev-vdW-DF2 did so by 21% and 13%. In 70 random cases, two searches that were at least as thorough as this one differed by over 0.05 eV in five (by up to 1.2 eV, or about 50%), and in a sixth only one of them found a minimum with the molecule whole. So a lower structure is missed in a few per cent or more. In 25 cases, 1.3 to 2 times the area moved the energy by 0.02 eV on average (1%), and 0.19 at most. On ten metallic faces two more held layers moved CO's and O's energies by 0.06 eV on average (2%), and by 0.13 at most.", "adsorption_energy_eV": {"r²SCAN+rVV10": -0.77, "rev-vdW-DF2": -0.56, "vdW-DF2": -0.46}, "agreement": "The 3 functionals agree on the sign. They span 0.31 eV, or 40% of r²SCAN+rVV10's value.", "log10_of_the_desorption_rate_per_s": {"about": "Only an estimate, which takes the binding energy for the barrier. Its prefactor of 1e16 per second is assumed, and could be off by two or three powers of ten. Each 0.1 eV of error in the energy is about another, and r²SCAN+rVV10 mostly binds too strongly, so the true rate is probably higher, and may lie outside the range. A reaction may come first.", "150 °C": {"r²SCAN+rVV10": 7, "range_over_the_functionals": [7, 11]}, "300 °C": {"r²SCAN+rVV10": 9, "range_over_the_functionals": [9, 12]}}, "in_r²SCAN+rVV10": {"geometry": {"about": "A bond here is a distance within 0.4 Å of the sum of two covalent radii, or 0.3 Å with H.", "binding": "No atom of it is within bonding distance of the surface, and it has no ordinary hydrogen bond.", "pair_that_comes_nearest_to_a_bond_ang": {"adsorbate C to surface Cu": 2.84}, "height_of_its_lowest_C_over_the_outermost_Cu_ang": 2.84, "largest_move_in_the_slab_but_for_H_ang": {"Cu": 0.02}, "shortest_distance_to_its_periodic_images_ang": 5.71}, "parts_of_the_energy_eV": {"straining_the_slab": 0.01, "straining_the_adsorbate": 0.0, "between_its_periodic_images_without_the_slab": -0.01, "joining_the_two_in_those_shapes": -0.77}, "rVV10's_term_within_the_whole_eV": -0.52, "bader_charges_e": {"net_on_the_adsorbate's_atoms": 0.02}, "dipole_of_the_free_adsorbate_debye": 0.0, "work_function_clean_and_covered_eV": [4.93, 3.89], "d_band_centre_of_the_clean_site_from_the_fermi_level_eV": {"Cu": -2.6}, "other_relaxed_structures": [{"binding": "No atom of it is within bonding distance of the surface, and it has no ordinary hydrogen bond.", "energy_from_the_same_zero_eV": -0.67}], "structure": {"about": "In Å, from the slab's nearest atom, with z along the outward normal.", "cell_ang": [[10.07, 0.0, 0.0], [-5.035, 8.721, 0.0], [0.0, 0.0, 27.0]], "adsorbate": ["Os 1.31 -0.64 4.64", "C 1.39 0.56 2.83", "C 2.49 -0.37 2.83", "C 1.94 -1.70 2.84", "C 0.51 -1.59 2.84", "C 0.17 -0.19 2.83", "H 1.47 1.64 2.81", "H 3.54 -0.11 2.82", "H 2.51 -2.62 2.84", "H -0.19 -2.41 2.84", "H -0.83 0.22 2.83", "C 0.55 -1.58 6.46", "C 0.18 -0.20 6.45", "C 1.38 0.58 6.44", "C 2.49 -0.32 6.44", "C 1.98 -1.65 6.45", "H -0.13 -2.42 6.47", "H -0.83 0.19 6.46", "H 1.43 1.66 6.44", "H 3.53 -0.04 6.44", "H 2.57 -2.56 6.46"], "nearest_atoms_of_the_slab": ["Cu 0.00 0.00 0.00", "Cu 2.54 0.00 0.00", "Cu 1.27 2.19 -0.02", "Cu 1.27 -2.20 0.00", "Cu -1.26 -2.19 -0.02", "Cu 3.80 -2.19 -0.02", "Cu 5.06 -0.01 -0.02", "Cu -2.51 -0.01 -0.01", "Cu 2.53 -4.37 -0.01", "Cu 0.01 -4.37 -0.01", "Cu -1.25 2.18 -0.01", "Cu 3.79 2.18 -0.02"]}}, "as_the_other_functionals_relaxed_it": {"rev-vdW-DF2": {"lattice_longer_by_percent": 1.3, "distance_from_its_C_to_Cu_ang": 2.97}, "vdW-DF2": {"lattice_longer_by_percent": 5.4, "distance_from_its_C_to_Cu_ang": 3.4}}, "orbital_levels_from_the_vacuum_eV": {"about": "An empty level within 1.2 eV of the vacuum is left out.", "r²SCAN+rVV10": {"free_adsorbate": {"highest_filled": -4.75}}}, "runs_below": "They are those on the slab with its adsorbate, and any that ran out of memory. The references' had like inputs, and are left out with their warnings. The first steps were stopped after six on purpose, which the DFT code can call a failure.", "run_times": ["relaxations with a learned potential, and not DFT (85 atoms): 24 s on one shared H100.", "search for poses with the learned potential PET-MAD-S 1.6.0 and D3, 2 runs (85 atoms): 1,309 to 1,691 s each on 16 vCPUs (AMD EPYC).", "r²SCAN+rVV10 first steps from several poses in the DFT code, 4 runs (85 atoms): 760 to 1,600 s each on 8 vCPUs (AMD EPYC, Intel Xeon).", "r²SCAN+rVV10 relaxation, 3 runs (85 atoms): 95 to 287 s each on 8 vCPUs (AMD EPYC).", "r²SCAN+rVV10 single point, 2 runs (85 atoms): 372 to 410 s each on 16 vCPUs (AMD EPYC).", "rev-vdW-DF2 relaxation (85 atoms): 288 s on 8 vCPUs (AMD EPYC).", "rev-vdW-DF2 single point (85 atoms): 110 s on 16 vCPUs (AMD EPYC).", "vdW-DF2 relaxation (85 atoms): 329 s on 8 vCPUs (AMD EPYC).", "vdW-DF2 single point (85 atoms): 133 s on 16 vCPUs (AMD EPYC)."]}